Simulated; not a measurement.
{"material": "amorphous Ca₀.₇Be₀.₃O₁ on GaN", "family": "amorphous insulators on GaN and silicon carbide", "design": {"channel": "GaN", "host": "Ca", "guest": "Be", "share": 0.3, "nitrogen": 0}, "what": "band alignment of amorphous Ca₀.₇Be₀.₃O₁ on GaN(0001)", "method": "The line-up is the mean of 10 stacks in r²SCAN, and the insulator's edges are the median of 6 vibrating cells in dielectric-dependent PBE0. All were quenched with the learned potential PET-MAD. The channel's edges are HSE06's, with spin–orbit coupling. The code is our DFT code, but for the channel's lattice and spin–orbit shift and the permittivity, which are VASP's. The interfaces are abrupt, with no interlayer. A stack has a gap if r²SCAN gives it over 0.3 eV at its one k-point. The others are averaged in, and the barriers are unsound if they are the majority. The optical permittivity is from r²SCAN in VASP.", "check_against_measurements": {"summary": "Barriers for holes were compared with 18 photoemission values from three groups, mostly of simple oxides on GaN. A change of insulator within one group's values was 0.63 eV off, against 1.03 eV for predicting no change, but among the metal oxides alone it was hardly better than predicting no change. Barriers for electrons failed the same check (1.6 eV off, no better than no change), and oxynitrides, the interface's own dipole and the other properties are unchecked.", "properties": {"barrier for holes": {"bar": "missed, with an error in a change of 0.63 eV, where 0.5 was allowed and predicting no change gives 1.03", "least_change_taken_as_resolved": "0.65 eV"}}, "failed": {"barrier for electrons": "an error in a change of 1.63 eV, against a bar of 0.50 and 1.60 for predicting no change"}}, "known_limit": "Against 12 measured cases on GaN and SiC, ten of this method's conduction edges were within about 0.8 eV, as often high as low. MgO's was about 3 eV too low, and that of an oxide of Al and Ti 1.5 eV too high. So a change in the barrier for electrons between insulators was no better than predicting none.", "caveats": ["By our own rule, a cell is partly crystallised if its cations' strongest Bragg peak is over half a perfect crystal's. Glassy ones have 0.15 to 0.4 of it, and some lie between.", "The hybrid's gaps of these glasses can miss those of real films by about 2 eV either way. Silica's is 9.9 eV against a measured 8.9 (Afanas'ev and Stesmans, 2000), and MgO's barriers on GaN are 2.3 eV for holes and 0.1 for electrons, against a measured 1.2 and 2.8 (Supardan and colleagues, 2019)."], "percent_of_stacks_with_a_gap": 100.0, "channel_gap_ev": 3.154, "values": {"electron_barrier_ev": 1.124, "hole_barrier_ev": 1.145, "insulator_gap_ev": 5.423, "density_g_cm3": 2.745, "optical_permittivity": 3.055}, "standard_errors_of_sampling": {"electron_barrier_ev": 0.187, "hole_barrier_ev": 0.154, "insulator_gap_ev": 0.141, "density_g_cm3": 0.038, "optical_permittivity": 0.031}, "partly_crystallised_but_counted_with_the_rest": {"stacks": "0 of 10", "cells_of_the_glass": "0 of 6"}, "definitions": "The barrier for holes is the channel's valence edge less the insulator's, and that for electrons is the insulator's conduction edge less the channel's. By our own rule, the glass's valence edge passes over one filled level for every 20 anions, which in oxides usually puts it 0.2 to 0.7 eV under the highest, and with nitrogen can put it further. Its conduction edge passes over up to as many empty levels that are spread over fewer than ten atoms.", "run_times": ["r²SCAN and HSE06 on the channel's crystal in our DFT code (4 atoms): 11 s on 16 vCPUs (Intel Xeon).", "melt, quench and vibrations of the glass with PET-MAD, 6 runs (120 atoms): 2,843 to 2,996 s each on 4 vCPUs (AMD EPYC).", "r²SCAN relaxation of the glass in our DFT code, 6 runs (120 atoms): 212 to 1,113 s each on 16 vCPUs (AMD EPYC, Intel Xeon).", "levels of the glass in our DFT code, once with HSE06 and twice with dielectric-dependent PBE0, 6 runs (120 atoms): 263 to 553 s each on 16 vCPUs (AMD EPYC, Intel Xeon).", "melt and quench of the insulator on the channel with PET-MAD, 10 runs (303 atoms): 1,235 to 3,299 s each on 16 vCPUs (AMD EPYC).", "r²SCAN relaxation of the stack in our DFT code, 10 runs (393 atoms): 587 to 1,064 s each on 16 vCPUs (AMD EPYC, Intel Xeon)."]}